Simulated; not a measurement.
{"material": "amorphous SiO₂/largely crystalline HfO₂ with an oxide layer of 75% Te and 25% La", "family": "dipole layers between amorphous silica and largely crystalline hafnia", "design": {"dopant": "Te", "codopant": "La", "share": 25}, "added_cations_1e14_per_cm2": {"La": 1.81, "Te": 5.44}, "method": "Learned potentials made this structure. NEP89 quenched the two films, and PET-MAD relaxed them, and then, with every mass set to 25 u, melted the middle of the stack at 5000 K, held it at 3200 K for 4.5 ps, cooled it to 1400 K in 9 ps and then to 100 K, and relaxed it. r²SCAN at 500 eV (PAW, Γ point, dipole correction) then relaxed it for up to 12 steps, towards 0.12 eV/Å. Atoms tagged 0 stayed where the potentials put them, and those tagged 2 moved as one body. The undoped stacks' and crystalline oxides' values were calculated beforehand in the DFT code, with the same PAW files. A threshold shift is the vacuum step of a blank, which is the same stack with a layer of HfO₂, less this stack's.", "check_against_measurements": "This method missed its check: for six elements, differences between mean shifts were 0.32 V off, where 0.25 was allowed and predicting no change gives 0.44. That supports a large change's direction, and not its size. The other quantities are unchecked. No measured shift was compared for Te.", "limits": "There is no silicon channel, gate metal or fixed charge, and the layer was put at the interface by hand. The potentials have no explicit long-range electrostatics. PET-MAD's energies favour large dipoles more than r²SCAN's do, so it probably exaggerates differences between layers. The slab's free faces can set its gap. The melt's height is fixed by an assumed volume for each oxide, which the added thickness mostly repeats.", "note": "This is one small glass. Its step scatters from glass to glass by 0.6 to 1.2 V, depending on the layer, so only the mean of many is a prediction. A state's shares are as the DFT code divides it among the atoms, and another division would give other shares.", "zero_of_the_shifts": "The blank only adds HfO₂ to HfO₂, which should shift nothing, yet its vacuum step lies 0.26 ± 0.05 V from that of the stack with no layer, for an unknown cause. So the zero of these shifts is unsure by about that much, and those from the blank were mostly more negative than the measured ones.", "threshold_shift_of_all_cells_V": {"mean": -0.716, "standard_error": 0.081, "cells": 128, "mean_from_the_stack_with_no_layer": -0.451}, "r2SCAN": {"vacuum_step_hafnia_less_silica_eV": -1.557, "slab_gap_eV": 2.316, "highest_filled_state_shares": {"Si": 0.06, "O": 0.94, "Hf": 0.0, "Te": 0.0, "La": 0.0}, "lowest_empty_state_shares": {"Si": 0.03, "O": 0.46, "Hf": 0.02, "Te": 0.5, "La": 0.0}, "threshold_shift_V": -0.585, "largest_force_left_eV_per_angstrom": 0.091, "dopants": {"La": {"effective_coordination_number": 5.79, "oxygen_bond_angstrom": 2.444, "share_of_its_oxygens_on_Si": 0.08, "share_of_its_oxygens_on_Hf": 0.67}, "Te": {"effective_coordination_number": 3.22, "oxygen_bond_angstrom": 1.925, "share_of_its_oxygens_on_Si": 0.47, "share_of_its_oxygens_on_Hf": 0.32}}, "Si_O_Si_bridges": 41, "oxygens_on_one_Si": 14, "O_O_bonds": 0}, "structure_from_the_learned_potentials": {"cell_angstrom": [10.5, 10.5, 30.0], "elements": "Si Si O O O Si O Si Si O O Si O O Si O O O O O O Si O O Si Si Si Si O O O Si O O O O Si O Si O O O O O Si O O O Si O O Si O Si O O Si O O O Si O Si O O O O O Si O Si O Hf O Hf O O O O O O O O O Hf Hf Hf Hf O O O O O O O Hf Hf Hf O O O O O Hf Hf O O O O Hf O Hf O O O Hf O Hf Hf O Hf O O Hf O O O O Hf Hf Hf O Hf O O O O O Hf O Hf O O O O O Te O O Te O La O O O O O O O La Te O O Te O Te Te", "tags": "11010011101110000100101101000010011000100000001101111100010111110011101111111111112121212122211211222122222122221212212212121221212111212111122211111111111111111111111", "positions_angstrom": [[6.631, 5.487, 12.681], [5.772, 7.545, 9.539], [6.332, 1.3, 5.238], [1.061, 3.37, 11.477], [5.314, 8.679, 8.445], [4.929, 1.329, 6.091], [4.625, 2.179, 11.634], [8.535, 4.439, 10.532], [9.936, 0.049, 11.899], [9.841, 3.925, 6.965], [3.528, 10.471, 12.44], [8.381, 2.376, 12.957], [9.98, 5.219, 10.545], [1.359, 10.039, 5.484], [8.41, 9.022, 7.432], [3.289, 8.158, 5.665], [5.456, 6.79, 6.461], [7.457, 5.428, 11.296], [3.045, 9.826, 7.677], [9.927, 9.384, 7.003], [4.497, 6.63, 10.062], [8.284, 3.799, 7.426], [2.428, 1.518, 10.384], [9.248, 1.039, 12.978], [10.483, 0.13, 6.13], [1.963, 6.675, 13.646], [7.74, 1.018, 6.012], [6.879, 6.454, 7.156], [4.402, 2.863, 6.172], [0.426, 1.409, 7.0], [10.402, 0.998, 10.657], [3.821, 6.833, 6.444], [3.861, 0.31, 5.401], [5.552, 4.298, 12.741], [4.49, 2.421, 14.313], [8.003, 7.577, 6.827], [0.567, 2.962, 7.391], [3.082, 6.84, 7.922], [0.962, 2.171, 10.368], [7.867, 2.301, 6.999], [8.279, 9.181, 9.024], [9.19, 0.723, 5.258], [6.716, 6.516, 8.775], [3.444, 5.372, 5.817], [4.472, 10.071, 8.451], [1.948, 3.514, 6.817], [6.828, 2.07, 13.212], [4.294, 10.42, 10.004], [2.856, 9.693, 6.047], [2.085, 1.391, 14.977], [8.622, 3.197, 11.581], [3.406, 5.802, 9.127], [6.601, 8.232, 10.734], [5.883, 4.139, 20.195], [8.104, 3.951, 9.018], [0.556, 2.949, 9.009], [3.469, 4.04, 6.767], [8.993, 9.328, 11.47], [7.447, 10.14, 6.794], [1.245, 5.668, 12.574], [5.37, 2.696, 12.98], [4.219, 7.209, 18.947], [0.983, 4.962, 11.132], [8.886, 3.211, 14.3], [3.98, 4.497, 8.272], [5.157, 0.792, 7.625], [2.137, 5.426, 10.068], [6.931, 0.376, 10.796], [3.736, 0.945, 11.114], [7.414, 4.981, 6.731], [7.664, 9.54, 10.498], [2.748, 5.961, 14.843], [7.728, 6.394, 20.659], [2.462, 8.063, 17.112], [7.548, 1.095, 20.545], [7.258, 4.602, 19.45], [8.057, 2.084, 18.898], [4.482, 4.516, 19.46], [9.575, 5.399, 20.207], [2.195, 0.014, 20.665], [5.866, 5.336, 21.292], [9.376, 2.67, 21.054], [2.356, 9.549, 24.754], [5.777, 7.783, 21.059], [2.354, 2.865, 23.228], [9.156, 3.66, 19.137], [5.853, 8.114, 23.234], [5.777, 8.884, 19.344], [4.104, 6.711, 22.748], [6.531, 0.853, 16.297], [9.356, 9.546, 24.758], [7.604, 9.233, 22.941], [2.353, 1.489, 24.701], [9.252, 0.046, 20.849], [2.173, 5.356, 17.932], [4.106, 0.2, 24.326], [2.094, 9.379, 18.79], [9.271, 9.123, 19.335], [2.354, 6.74, 24.703], [0.604, 9.233, 22.938], [0.607, 6.712, 22.747], [5.822, 8.684, 17.263], [0.604, 3.983, 22.935], [5.854, 2.866, 23.228], [7.605, 0.199, 24.327], [2.352, 4.298, 24.755], [7.603, 6.713, 22.748], [3.798, 2.065, 18.903], [4.103, 1.462, 22.744], [7.605, 5.449, 24.327], [0.607, 1.461, 22.742], [9.355, 2.865, 23.228], [0.618, 2.817, 18.972], [5.856, 4.294, 24.757], [5.772, 0.071, 20.804], [4.104, 5.449, 24.329], [7.606, 1.461, 22.744], [7.391, 9.707, 16.668], [0.605, 5.449, 24.326], [9.355, 6.736, 24.701], [0.54, 1.333, 20.619], [4.105, 3.983, 22.94], [2.446, 7.731, 21.096], [9.355, 8.115, 23.232], [2.146, 0.088, 17.236], [4.108, 9.236, 22.937], [9.354, 1.485, 24.697], [0.543, 7.968, 19.156], [2.356, 8.116, 23.231], [3.95, 0.982, 20.581], [0.605, 0.2, 24.324], [0.361, 0.073, 19.011], [3.996, 6.314, 20.728], [2.349, 2.576, 21.017], [5.854, 9.543, 24.762], [4.916, 8.866, 14.255], [9.355, 4.296, 24.755], [9.024, 4.105, 17.086], [2.559, 3.661, 19.125], [10.329, 10.126, 15.089], [0.691, 6.649, 20.653], [5.856, 1.483, 24.695], [7.605, 3.983, 22.938], [5.852, 6.734, 24.703], [7.427, 5.695, 14.107], [0.819, 9.94, 12.513], [2.609, 3.195, 14.794], [9.348, 7.776, 21.136], [5.921, 2.684, 20.923], [9.658, 4.57, 15.388], [7.381, 10.11, 18.988], [0.164, 1.103, 16.815], [5.75, 6.888, 12.912], [9.253, 9.569, 17.358], [4.071, 9.962, 19.033], [0.66, 3.482, 15.719], [0.793, 7.677, 14.208], [2.891, 7.695, 12.708], [7.661, 7.626, 19.159], [4.285, 0.999, 16.696], [6.14, 7.252, 14.852], [3.256, 3.219, 16.578], [7.546, 8.435, 14.994], [4.456, 8.741, 12.399], [2.208, 5.227, 20.529], [3.441, 6.503, 17.155], [1.372, 9.554, 14.304]]}, "structure_after_r2SCAN": {"cell_angstrom": [10.5, 10.5, 30.0], "elements": "Si Si O O O Si O Si Si O O Si O O Si O O O O O O Si O O Si Si Si Si O O O Si O O O O Si O Si O O O O O Si O O O Si O O Si O Si O O Si O O O Si O Si O O O O O Si O Si O Hf O Hf O O O O O O O O O Hf Hf Hf Hf O O O O O O O Hf Hf Hf O O O O O Hf Hf O O O O Hf O Hf O O O Hf O Hf Hf O Hf O O Hf O O O O Hf Hf Hf O Hf O O O O O Hf O Hf O O O O O Te O O Te O La O O O O O O O La Te O O Te O Te Te", "tags": "11010011101110000100101101000010011000100000001101111100010111110011101111111111112121212122211211222122222122221212212212121221212111212111122211111111111111111111111", "positions_angstrom": [[6.524, 5.502, 12.638], [5.758, 7.533, 9.531], [6.332, 1.3, 5.238], [1.025, 3.335, 11.454], [5.314, 8.679, 8.445], [4.929, 1.329, 6.091], [4.355, 2.25, 11.566], [8.458, 4.451, 10.531], [9.788, 0.083, 11.856], [9.841, 3.925, 6.965], [3.479, 10.462, 12.42], [8.112, 2.322, 12.876], [9.922, 5.187, 10.532], [1.359, 10.039, 5.484], [8.41, 9.022, 7.432], [3.289, 8.158, 5.665], [5.456, 6.79, 6.461], [7.394, 5.466, 11.276], [3.045, 9.826, 7.677], [9.927, 9.384, 7.003], [4.486, 6.611, 10.053], [8.284, 3.799, 7.426], [2.232, 1.337, 10.356], [9.016, 1.009, 12.943], [10.483, 0.13, 6.13], [1.867, 6.773, 13.427], [7.74, 1.018, 6.012], [6.879, 6.454, 7.156], [4.402, 2.863, 6.172], [0.426, 1.409, 7.0], [10.165, 1.077, 10.617], [3.821, 6.833, 6.444], [3.861, 0.31, 5.401], [5.409, 4.343, 12.61], [4.216, 2.579, 14.223], [8.003, 7.577, 6.827], [0.567, 2.962, 7.391], [3.082, 6.84, 7.922], [0.844, 2.129, 10.36], [7.867, 2.301, 6.999], [8.279, 9.181, 9.024], [9.19, 0.723, 5.258], [6.716, 6.516, 8.775], [3.444, 5.372, 5.817], [4.472, 10.071, 8.451], [1.948, 3.514, 6.817], [6.548, 2.039, 13.083], [4.258, 10.439, 9.995], [2.856, 9.693, 6.047], [1.747, 1.525, 14.6], [8.473, 3.208, 11.574], [3.392, 5.794, 9.12], [6.584, 8.213, 10.722], [5.558, 4.222, 19.773], [8.104, 3.951, 9.018], [0.556, 2.949, 9.009], [3.469, 4.04, 6.767], [8.941, 9.284, 11.465], [7.447, 10.14, 6.794], [1.184, 5.648, 12.488], [5.132, 2.769, 12.897], [3.945, 7.318, 18.6], [0.937, 4.919, 11.061], [8.556, 3.139, 14.258], [3.98, 4.497, 8.272], [5.157, 0.792, 7.625], [2.099, 5.397, 10.016], [6.925, 0.368, 10.771], [3.593, 0.925, 11.079], [7.414, 4.981, 6.731], [7.628, 9.519, 10.486], [2.649, 6.131, 14.676], [7.38, 6.486, 20.233], [2.204, 8.159, 16.723], [7.238, 1.187, 20.111], [6.933, 4.683, 19.039], [7.795, 2.166, 18.453], [4.159, 4.592, 19.032], [9.238, 5.484, 19.816], [1.874, 0.075, 20.266], [5.523, 5.407, 20.879], [9.05, 2.752, 20.629], [2.032, 9.616, 24.323], [5.523, 7.861, 20.663], [2.03, 2.932, 22.798], [8.849, 3.777, 18.722], [5.529, 8.181, 22.803], [5.446, 8.946, 18.967], [3.78, 6.778, 22.317], [6.226, 0.951, 15.931], [9.031, 9.613, 24.328], [7.279, 9.3, 22.51], [2.029, 1.556, 24.27], [8.919, 0.128, 20.449], [1.894, 5.498, 17.495], [3.782, 0.267, 23.895], [1.769, 9.455, 18.402], [8.967, 9.211, 18.955], [2.03, 6.807, 24.273], [0.28, 9.3, 22.507], [0.283, 6.779, 22.316], [5.52, 8.738, 16.848], [0.28, 4.05, 22.505], [5.53, 2.933, 22.798], [7.281, 0.266, 23.896], [2.028, 4.365, 24.324], [7.278, 6.78, 22.317], [3.551, 2.132, 18.52], [3.779, 1.529, 22.314], [7.28, 5.516, 23.896], [0.282, 1.528, 22.312], [9.03, 2.932, 22.797], [0.3, 2.914, 18.544], [5.531, 4.361, 24.327], [5.46, 0.144, 20.398], [3.78, 5.516, 23.898], [7.281, 1.528, 22.313], [7.101, 9.837, 16.36], [0.281, 5.516, 23.895], [9.03, 6.803, 24.27], [0.243, 1.445, 20.198], [3.78, 4.051, 22.509], [2.112, 7.793, 20.67], [9.03, 8.182, 22.802], [1.831, 0.183, 16.866], [3.783, 9.303, 22.506], [9.03, 1.552, 24.266], [0.218, 8.047, 18.742], [2.031, 8.183, 22.8], [3.629, 1.044, 20.182], [0.281, 0.267, 23.894], [0.05, 0.164, 18.634], [3.637, 6.355, 20.306], [2.032, 2.635, 20.577], [5.53, 9.61, 24.332], [4.677, 8.8, 14.22], [9.031, 4.363, 24.325], [8.727, 4.425, 16.743], [2.269, 3.722, 18.584], [10.2, 10.085, 14.871], [0.363, 6.708, 20.225], [5.531, 1.55, 24.265], [7.281, 4.051, 22.508], [5.527, 6.802, 24.272], [7.298, 5.616, 14.078], [0.753, 10.106, 12.392], [2.246, 3.317, 14.577], [9.016, 7.857, 20.707], [5.617, 2.769, 20.5], [9.336, 4.694, 15.012], [7.049, 10.193, 18.576], [-0.174, 1.222, 16.449], [5.655, 6.898, 12.895], [8.96, 9.717, 16.996], [3.752, 10.031, 18.63], [0.354, 3.611, 15.42], [0.694, 7.776, 13.923], [2.829, 7.693, 12.444], [7.348, 7.712, 18.721], [3.995, 1.056, 16.36], [5.96, 7.309, 14.843], [2.786, 3.25, 16.398], [7.363, 8.488, 14.755], [4.402, 8.748, 12.329], [1.861, 5.296, 20.042], [3.186, 6.605, 16.737], [1.286, 9.624, 14.151]]}, "run_times": ["melt and quench of 2 cells with the learned potential PET-MAD, 64 runs (167 atoms): 2,096 to 5,328 s each on 4 vCPUs (AMD EPYC, Intel Xeon).", "r²SCAN relaxation, 128 runs (167 atoms): 142 to 1,165 s each on 16 vCPUs (AMD EPYC, Intel Xeon).", "HSE06 single point, 4 runs (167 atoms): 651 to 1,505 s each on 16 vCPUs (AMD EPYC, Intel Xeon)."]}